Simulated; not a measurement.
{"formula": "Ac2MgIrO6", "space_group": "P2_1/c", "property": "relaxed structure and formation energy", "method": {"name": "r²SCAN", "program": "Our DFT code, and our DFT code for spin–orbit coupling, in r²SCAN's locally collinear form", "known_error": "On oxides and halides in our tests, it missed measured formation enthalpies by 0.07 eV per atom and volumes by 1% on average."}, "notes": ["A learned potential took the relaxation's first steps, and DFT finished it. No distortion of lower symmetry was looked for, except any that an order of spins or orbitals brings, so the crystal may be unstable against one.", "The values with spin–orbit coupling rest on a further run, with no atom moved and the spins started along c. All the others leave it out. In our tests on six compounds, our DFT code and VASP differed by 0.01 eV per atom on average in the coupling's effect on the formation energy.", "The hull is built from a list of measured and predicted phases of these elements, in the same method. Most of those were relaxed by a learned potential and then loosely by DFT, which in a few left the potential's cell as it was.", "In our tests the cohesive energies of 22 transition metals missed by 0.4 eV per atom on average, and a compound carries its elements' errors in proportion.", "A label such as O1 counts that element's sites, in the structure's order.", "The formation energy is relative to hcp Mg, fcc Ac, fcc Ir and O₂ molecules.", "Our list of phases has no other structure of this formula, so none was compared.", "Actinium has no stable isotope, so this crystal is radioactive.", "Its two gaps alone don't show whether spin–orbit coupling has inverted the bands.", "Without a U, r²SCAN can turn an insulating oxide or halide with moments into a metal.", "The magnetic orders were compared without spin–orbit coupling, which is strong on Ir, and can change which is lowest.", "r²SCAN can give a metal moments that are too large, or that the real one lacks, and can choose the wrong order."], "caution": "Some of these results are doubtful; see the notes after them.", "values": {"formation_energy_eV_per_atom": -2.774, "energy_above_hull_meV_per_atom": 0, "cohesive_energy_eV_per_atom": 6.07, "band_gap_eV": 0.0, "states_at_fermi_level_per_eV_per_atom": 0.12, "unenhanced_sommerfeld_coefficient_mJ_per_K2_per_mol_of_atoms": 0.29, "density_g_per_cm3": 9.87, "volume_Å3_per_atom": 12.89, "magnetic_order": "ferromagnetic", "kind_of_order_is_decided_in_this_method": true, "net_moment_μB_per_formula_unit": 1.0, "formation_energy_with_spin_orbit_eV_per_atom": -2.788, "band_gap_with_spin_orbit_eV": 0.25, "dimensions_of_bonding": 3, "is_polar": false, "nearest_neighbours_Å": {"Ir–O": 1.99, "Mg–O": 2.03, "Ac–O": 2.55}, "neighbours": {"Mg": "6 O (2 at 2.03, 2 at 2.04 and 2 at 2.06 Å) [MgO₆ octahedron]", "Ac": "12 O at 2.55 to 3.21 Å [distorted AcO₁₂ cuboctahedron]", "Ir": "6 O (2 at 1.99, 2 at 2.00 and 2 at 2.04 Å) [IrO₆ octahedron]", "O1": "1 Ir at 1.99 Å, 1 Mg at 2.04 Å and 3 Ac (1 at 2.55, 1 at 2.78 and 1 at 2.91 Å)", "O2": "1 Mg at 2.03 Å, 1 Ir at 2.04 Å and 4 Ac at 2.59 to 3.13 Å", "O3": "1 Ir at 2.00 Å, 1 Mg at 2.06 Å and 4 Ac at 2.62 to 3.09 Å"}, "shortest_distances_of_other_pairs_Å": {"Ac–Ir": 3.4, "Mg–Ac": 3.4, "Ac–Ac": 3.97, "Mg–Ir": 3.97}, "lowest_mixture_of_other_formulas": [{"formula": "Ac5Ir2O12", "space_group": "C2/m", "share_of_atoms": 0.7, "formation_energy_eV_per_atom": -2.765, "structure_is_from": "Alexandria"}, {"formula": "MgO", "space_group": "Fm-3m", "share_of_atoms": 0.2, "formation_energy_eV_per_atom": -2.973, "structure_is_from": "the Materials Project"}, {"formula": "Ac3Ir3O11", "space_group": "Pn-3", "share_of_atoms": 0.089, "formation_energy_eV_per_atom": -2.195, "structure_is_by_analogy": true}, {"formula": "Ir", "share_of_atoms": 0.011}], "energy_above_that_mixture_meV_per_atom": -48}, "structure": {"cell": {"a": 5.762, "b": 5.637, "c": 9.825, "beta": 126.1}, "sites": [["Mg", "2a", 0, 0, 0], ["Ac", "4e", 0.2534, 0.0095, 0.7501], ["Ir", "2d", 0.5, 0, 0.5], ["O", "4e", 0.1929, 0.0021, 0.2529], ["O", "4e", 0.2714, 0.7376, 0.0345], ["O", "4e", 0.2944, 0.2444, 0.0315]], "relaxed_in": "r²SCAN", "before_relaxation": {"source": "a guess, made by putting other elements into another crystal's structure, and relaxing or resizing it with learned potentials", "space_group": "P2_1/c", "cell": {"a": 5.651, "b": 5.687, "c": 9.79, "beta": 125.19}, "sites": [["Mg", "2a", 0, 0, 0], ["Ac", "4e", 0.2558, 0.0313, 0.7502], ["Ir", "2d", 0.5, 0, 0.5], ["O", "4e", 0.1885, 0.0058, 0.2514], ["O", "4e", 0.252, 0.7163, 0.0327], ["O", "4e", 0.3193, 0.2197, 0.0345]]}}, "notes_on_the_results": {"notes": ["The states at the Fermi level are averaged over about 0.1 eV. Its bands overlap so little that this average may be what gives it most of them, so they and the Sommerfeld coefficient are only rough.", "Through its 6 O, Mg shares faces with 8 Ac, and corners with 6 Ir. Through its 12 O, Ac shares faces with 4 Mg, 6 Ac and 4 Ir, and corners with 12 Ac. Through its 6 O, Ir shares faces with 8 Ac, and corners with 6 Mg.", "It has no gap, as the valence and conduction bands overlap, by at least 0.07 eV.", "Spin–orbit coupling takes its largest spin moment from 0.46 to 0.12 μB.", "The run with the coupling has a gap of 0.25 eV, and the ground state has none without it, where one under 0.05 eV counts as none. With the coupling, single spins ended up to 51° from their starting order and axis, so its changes include that.", "With spin–orbit coupling, Ir's spin density can point many ways within each atom, and r²SCAN has no unique form for that. The run with it takes the locally collinear form, which follows the spin's direction at each point. The gap and Ir's spin can depend strongly on that choice, and on the code. The projected form, which is our DFT code's default and takes only the spin along one axis, tends to give narrower gaps, and the multicollinear form wider ones. None is known to be the most accurate. We haven't tested this form's energies or densities of states against another code."]}, "run_times": {"relaxation_and_ground_state": ["The learned potential PET-MAD, first guess at the structure, which DFT may not use (20 atoms): 12 s on 4 vCPUs (Intel Xeon).", "Our DFT code, r²SCAN single point, 2 runs (20 atoms): 44 s (96 k-points, light settings) and 11 min (36 k-points, spin-polarised) on 4 vCPUs (Intel Xeon).", "Our DFT code, r²SCAN single point, 10 runs (spin-polarised, light settings): from 23 s (20 atoms, 120 k-points) to 90 s (40 atoms, 54 k-points) on 16 vCPUs, summing to 9.0 min.", "Our DFT code, r²SCAN relaxation, 7 runs (spin-polarised): from 3.6 min (20 atoms, 350 k-points, 2 steps) to 52 min (40 atoms, 80 k-points, 17 steps) on 16 vCPUs (Intel Xeon), summing to 1.9 h.", "Our DFT code, r²SCAN single point with band energies, 3 runs (20 atoms, 400 k-points, spin-polarised): from 2.6 min (bands at 11 k-points) to 3.6 min (bands at 1 k-point) on 16 vCPUs (Intel Xeon), summing to 8.8 min.", "Our DFT code, r²SCAN single point with band energies (20 atoms, 72 k-points, bands at 16 k-points, with the density of states on a finer mesh, spin-polarised): 92 s on 16 vCPUs (Intel Xeon).", "Our DFT code, r²SCAN+SOC single point with band energies (20 atoms, 72 k-points, bands at 16 k-points, with a search for the band edges over many further k-points, with the density of states on a finer mesh): 21 min on 16 vCPUs (Intel Xeon).", "Together these used 42 vCPU-hours."]}}